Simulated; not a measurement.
{"material": "AuSn₂ with Pt on 4 of 8 Au sites and Al on 6 of 16 Sn sites", "family": "alloyed compounds of solder joints and wire bonds", "design": {"compound": "AuSn2", "pad_additive": "Pt", "pad_percent": 50, "solder_additive": "Al", "solder_percent": 40}, "formula": "Au2Pt2Sn5Al3", "started_from": "a measured structure of the plain compound (Zeitschrift für Naturforschung B 61, 108, 2006; Crystallography Open Database 7209398)", "space_group_of_that_start": "Pbca", "method": "r²SCAN, at 0 K, with the cell and atoms relaxed and without spin–orbit coupling", "check_against_measurements": {"summary": "For plain compounds the change of volume passed its check against diffraction, where differences between two missed by 1.6 percentage points (root mean square, 106 crystals), or 2.1 for those of Fe and Co (19). So did an additive's effect on it in alloys without Fe or Co, missing by 0.8 in 10 series. The heat was compared with calorimetry on 52 crystals, and on 11 additions, whose effects it missed by 3.7 kJ for each mole of atoms, against a bar of 2.5, and the energy above rivals is unchecked.", "properties": {"change of volume": {"bar": "missed, with an error in an additive's effect of 1.01 percentage points in alloys with Fe or Co, the only ones that missed, against a bar of 1 and 1.7 for predicting no change", "least_change_taken_as_resolved": "2.2 percentage points"}, "heat of reaction": {"bar": "missed, with an error in a change of 11 kJ for each mole of atoms, against a bar of 8 and 27 for predicting no change", "least_change_taken_as_resolved": "11.1 kJ/mol of atoms"}}}, "warnings": "The compound is in the lowest of the ordered structures that were tried, which isn't always the one that is known, and it may form only when hot or under pressure. Most measured compounds of Cu, Ni, Fe and Co give out more heat than is calculated, so a positive heat needn't mean that one doesn't form. The rivals are the elements and a list of binary compounds, calculated in the same way, with no solid solutions or ternary compounds. Phonons aren't tested.", "volume_change_on_forming_from_the_solid_elements_percent": 4.31, "heat_of_formation_kJ_per_mole_of_atoms": -33.18, "energy_above_its_rivals_kJ_per_mole_of_atoms": 18.63, "rivals_lowest_mixture_by_shares_of_the_atoms": {"Sn": 0.083, "AuSn2": 0.5, "Pt2Al3": 0.417}, "largest_move_of_an_atom_on_relaxing_angstrom": 0.37, "largest_strain_of_the_cells_shape_percent": 10.2, "passes_the_test_of_stability": false, "test_of_stability": "On relaxing, no atom moves by over 0.6 Å and the cell's shape strains by at most 12%. The crystal also lies at most 5 kJ for each mole of atoms above its rivals, or, if the compound without additives already lies above its own rivals, at most 5 kJ more than that.", "volume_cubic_angstrom_per_atom": 21.836, "density_g_per_cm3": 9.243, "structure_before_relaxing": {"cell_angstrom": [[6.7208, 0.0, 0.0], [0.0, 6.8309, 0.0], [0.0, 0.0, 11.4706]], "symbols": ["Au", "Au", "Au", "Au", "Pt", "Pt", "Pt", "Pt", "Sn", "Sn", "Sn", "Sn", "Sn", "Sn", "Sn", "Sn", "Al", "Al", "Al", "Al", "Al", "Al", "Sn", "Sn"], "fractional_positions": [[0.0118, 0.1081, 0.1165], [0.9882, 0.8919, 0.8835], [0.4882, 0.8919, 0.6165], [0.5118, 0.1081, 0.3835], [0.5118, 0.3919, 0.8835], [0.4882, 0.6081, 0.1165], [0.9882, 0.6081, 0.3835], [0.0118, 0.3919, 0.6165], [0.1291, 0.0278, 0.6723], [0.8709, 0.9722, 0.3277], [0.3709, 0.9722, 0.1723], [0.6291, 0.0278, 0.8277], [0.6291, 0.4722, 0.3277], [0.3709, 0.5278, 0.6723], [0.8709, 0.5278, 0.8277], [0.1291, 0.4722, 0.1723], [0.1474, 0.2488, 0.4106], [0.8526, 0.7512, 0.5894], [0.3526, 0.7512, 0.9106], [0.6474, 0.2488, 0.0894], [0.6474, 0.2512, 0.5894], [0.3526, 0.7488, 0.4106], [0.8526, 0.7488, 0.0894], [0.1474, 0.2512, 0.9106]]}, "structure_after_relaxing": {"cell_angstrom": [[6.0301, -0.057, -0.0058], [-0.046, 7.0996, 0.0194], [-0.0374, 0.0208, 12.242]], "symbols": ["Au", "Au", "Au", "Au", "Pt", "Pt", "Pt", "Pt", "Sn", "Sn", "Sn", "Sn", "Sn", "Sn", "Sn", "Sn", "Al", "Al", "Al", "Al", "Al", "Al", "Sn", "Sn"], "fractional_positions": [[-0.01588, 0.10882, 0.12859], [1.01588, 0.89118, 0.87141], [0.50622, 0.90051, 0.61282], [0.49378, 0.09949, 0.38718], [0.51156, 0.40465, 0.89367], [0.48844, 0.59535, 0.10633], [1.00484, 0.59924, 0.39625], [-0.00484, 0.40076, 0.60375], [0.07317, 0.04123, 0.66345], [0.92683, 0.95877, 0.33655], [0.4242, 0.95295, 0.17645], [0.5758, 0.04705, 0.82355], [0.59064, 0.48172, 0.31961], [0.40936, 0.51828, 0.68039], [0.89177, 0.53404, 0.80416], [0.10823, 0.46596, 0.19584], [0.13896, 0.2739, 0.43169], [0.86104, 0.7261, 0.56831], [0.3864, 0.73149, 0.92588], [0.6136, 0.26851, 0.07412], [0.64059, 0.24031, 0.56529], [0.35941, 0.75969, 0.43471], [0.88359, 0.74781, 0.06876], [0.11641, 0.25219, 0.93124]]}, "additives_sites": "One ordered arrangement, the lowest that the learned potential PET-MAD found on relaxing candidates. It also gave the starting volume.", "run_times": ["search of arrangements with the learned potential PET-MAD (24 atoms): 190 s on 16 vCPUs (Intel Xeon).", "r²SCAN relaxation of the cell (24 atoms): 536 s on 16 vCPUs (AMD EPYC).", "r²SCAN relaxation of the cell (24 atoms): 293 s on 60 vCPUs (AMD EPYC).", "r²SCAN bands in the DFT code (24 atoms): 44 s on 60 vCPUs (AMD EPYC)."]}